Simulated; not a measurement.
{"formula": "Nb2Ir2InBi", "space_group": "I-42d", "property": "Bader charges", "method": {"name": "r²SCAN, with Bader's analysis of the density", "program": "our DFT code", "known_error": "In our tests on over 100 crystals, our DFT code's and VASP's mean charges of an element differed by 0.01 e in the median, and by about 0.3 e at most, in perchlorates, where our DFT code's match a calculation with all the electrons."}, "notes": ["A Bader charge is not an oxidation state: in a salt it's usually smaller, and in an alloy it also counts how the atoms share the space.", "Our own script averages the atoms' charges, and gives any maximum of the density on a bond between two like atoms of a non-metal or metalloid to those atoms.", "The values leave out spin–orbit coupling.", "The remaining notes are on the crystal's structure and ground state.", "In an intermetallic compound, boride, carbide or silicide of a transition metal, the gap in r²SCAN can be too wide as well as too narrow."], "structure": {"cell": {"a": 6.257, "c": 12.548}, "sites": [["Nb", "8c", 0, 0, 0.2448], ["Ir", "8d", 0.2481, 0.25, 0.125], ["In", "4a", 0, 0, 0], ["Bi", "4b", 0, 0, 0.5]], "relaxed_in": "r²SCAN", "starting_structure": "a calculated one from the Open Quantum Materials Database"}, "values": {"mean_charges_e": {"Nb": 1.37, "Ir": -1.64, "In": 0.4, "Bi": 0.14}, "mean_basin_volumes_Å3": {"Nb": 15.6, "Ir": 24.6, "In": 18.9, "Bi": 23.5}}, "ground_state": {"method": "r²SCAN", "program": "our DFT code", "energy_above_hull_meV_per_atom": 21, "magnetic_order": "none"}, "run_times": {"this_property": ["Our DFT code, r²SCAN single point with Bader charges (12 atoms, 147 k-points): 43 s on 4 vCPUs (AMD EPYC)."]}}